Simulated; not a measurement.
{"material": "Tl(0001) on C(111) (diamond structure)", "family": "metal films on covalent crystals", "design": {"metal": "Tl(0001)", "substrate": "diamond(111)"}, "interface": "Tl(0001) on C(111) (diamond structure)", "metal_structure": "hcp", "model": "A clean film on a clean face, at 0 K. It is strained to a common cell with at least six of its atoms to a layer, and never to a smaller one or a multiple of that, even where the two lattices match, so it usually meets the face at many different sites. The work of adhesion is the work to part them, or twice the metal's surface energy if that is less. The contact angle follows from it by the Young–Dupré equation.", "method": "r²SCAN+rVV10 with PAW at 450 eV, in the DFT code. The learned potential PET-MAD searched for the face's reconstruction and the film's placing, and DFT relaxed the lowest that it found, with the ceramic's lower half held and the film's outer layers rigid. There is no dipole correction. The ceramic's surface energy is for a slab 32 Å thick, with four times the layers of the one under the film and all its atoms free, by r²SCAN+rVV10, with its own PAW datasets and a smooth cutoff centred on 450 eV, with a dipole correction and 0.05 eV of smearing. A slab half as thick gives the same within 1%. Each material's crystal, the ceramic's surface energy, the metal's and an insulator's band edges were calculated once beforehand, and aren't among this design's timed runs. The crystals and edges are from the DFT code, and a surface energy whose method isn't given above is from the DFT code.", "check_against_measurements": {"summary": "This method failed its check. The work of adhesion was compared with published wetting, mostly read at second hand. Nearly all is of liquid drops, whose works were divided by 0.78, the median ratio of the liquids' measured tensions to the calculated surface energies. On 27 pairs, changes were 0.65 J/m² off, where 0.45 was allowed and predicting none gives 0.61, and the values were 0.7 J/m² too high on average, perhaps because the measured faces were oxidised. Changes of metal on one crystal were 0.44 off, against 0.70, and changes of crystal 0.92, against 0.36. The angle was not scored, and the height and the barrier are unchecked. Only six of the listed crystals were compared, and no film of Sb, Bi or a compound.", "properties": {}}, "known_limit": "The work to part is the strained film's, while the metal's surface energy is the unstrained one. The contact angle, the cap on the work of adhesion and any interface energy therefore mix the two, and may be biased where the strain changes the film's area by over 5%, as it does in this cell. The size of that bias wasn't calculated.", "caution": "Some of these results are doubtful; see the notes after them.", "work_of_adhesion_J_per_m2": 0.67, "work_to_part_J_per_m2": 0.67, "work_to_part_before_sides_relax_J_per_m2": 0.7, "work_to_part_by_PET_MAD_J_per_m2": 0.32, "given_back_as_sides_relax_J_per_m2": {"film": 0.01, "ceramic": 0.02}, "contact_angle_degrees": 64, "metal_surface_energy_J_per_m2": 0.47, "ceramic_surface_energy_mean_of_both_faces_J_per_m2": 4.15, "first_layer_above_highest_ceramic_atom_angstrom": 2.85, "first_layer_to_nearest_ceramic_atom": {"Tl–C": {"least_angstrom": 2.88, "mean_angstrom": 3.11, "film_atoms": 7, "film_atoms_near_the_least": 4, "near_means_within_angstrom": 0.35}}, "in_the_top_angstrom_of_a_cell_of_the_bare_face": "4 C", "area_angstrom2": 65.8, "film_principal_strains": [-0.0559, -0.0559], "angle_as_laid_between_film_shortest_in_plane_bond_and_face_shortest_repeat_degrees": 10.9, "k_mesh": [4, 4, 1], "electron_barrier_with_HSE06_edges_eV": 3.76, "ceramic_HSE06_gap_on_its_mesh_eV": 5.34, "barrier_range_over_the_middle_atoms_eV": 0.27, "barrier_definition": "The bulk's HSE06 conduction edge, lined up on the electrostatic potential at the slab's middle atoms, less the slab's r²SCAN+rVV10 Fermi level. The range is the span of those atoms' line-ups. That span is between single sites of a thin, relaxed slab, and isn't the mean's error. In 173 test designs the innermost atoms alone moved the mean by at most about 0.25 eV.", "bulk_HSE06_and_r2SCAN_edges_seconds_on_16_CPUs": 7, "structure_relaxed_by_PET_MAD": {"cell_angstrom": [[7.548, 4.358, 0.0], [-0.0, 8.715, 0.0], [0.0, 0.0, 29.784]], "elements": ["C", "C", "C", "C", "C", "C", "C", "C", "C", "C", "C", "C", "C", "C", "C", "C", "C", "C", "C", "C", "C", "C", "C", "C", "C", "C", "C", "C", "C", "C", "C", "C", "C", "C", "C", "C", "C", "C", "C", "C", "C", "C", "C", "C", "C", "C", "C", "C", "C", "C", "C", "C", "C", "C", "C", "C", "C", "C", "C", "C", "C", "C", "C", "C", "C", "C", "C", "C", "C", "C", "C", "C", "C", "C", "C", "C", "C", "C", "C", "C", "C", "C", "C", "C", "C", "C", "C", "C", "C", "C", "C", "C", "C", "C", "C", "C", "Tl", "Tl", "Tl", "Tl", "Tl", "Tl", "Tl", "Tl", "Tl", "Tl", "Tl", "Tl", "Tl", "Tl", "Tl", "Tl", "Tl", "Tl", "Tl", "Tl", "Tl", "Tl", "Tl", "Tl", "Tl", "Tl", "Tl", "Tl"], "positions_angstrom": [[3.088, 9.838, 5.502], [4.346, 3.302, 5.502], [5.604, 5.48, 5.502], [6.862, 7.659, 5.502], [0.572, 5.48, 5.502], [1.83, 7.659, 5.502], [5.7, 9.783, 6.195], [6.958, 11.962, 6.195], [0.668, 1.068, 6.195], [1.926, 3.247, 6.195], [3.184, 5.425, 6.195], [4.442, 7.604, 6.195], [1.863, 9.094, 5.5], [3.121, 2.557, 5.5], [4.379, 4.736, 5.5], [5.637, 6.915, 5.5], [6.895, 9.094, 5.5], [0.605, 6.915, 5.5], [4.274, 9.154, 6.2], [5.532, 11.333, 6.2], [6.79, 4.796, 6.2], [0.5, 2.618, 6.2], [1.758, 4.796, 6.2], [3.016, 6.975, 6.2], [1.195, 0.762, 7.734], [2.453, 2.941, 7.734], [3.711, 5.12, 7.734], [4.969, 7.299, 7.734], [6.227, 9.478, 7.734], [7.485, 11.657, 7.734], [3.811, 9.421, 7.754], [5.069, 11.6, 7.754], [6.327, 5.063, 7.754], [0.037, 2.884, 7.754], [1.295, 5.063, 7.754], [2.553, 7.242, 7.754], [0.0, 0.0, 8.259], [1.258, 2.179, 8.259], [2.516, 4.358, 8.259], [3.774, 6.537, 8.259], [5.032, 8.715, 8.259], [6.29, 10.894, 8.259], [2.516, 8.715, 8.259], [3.774, 2.179, 8.259], [5.032, 4.358, 8.259], [6.29, 6.537, 8.259], [-0.0, 4.358, 8.259], [1.258, 6.537, 8.259], [-0.002, 0.002, 9.911], [1.256, 2.18, 9.912], [2.514, 4.359, 9.912], [3.772, 6.538, 9.912], [5.029, 8.717, 9.912], [6.287, 10.896, 9.911], [2.509, 8.72, 9.744], [3.766, 2.183, 9.743], [5.024, 4.362, 9.743], [6.282, 6.542, 9.744], [-0.007, 4.362, 9.744], [1.251, 6.541, 9.744], [2.569, 10.137, 10.312], [3.827, 3.601, 10.312], [5.085, 5.78, 10.313], [6.343, 7.959, 10.313], [0.053, 5.78, 10.313], [1.311, 7.958, 10.311], [4.982, 10.197, 10.338], [6.24, 3.661, 10.336], [7.499, 5.839, 10.337], [1.21, 3.66, 10.338], [2.467, 5.839, 10.338], [3.725, 8.018, 10.339], [1.894, 1.814, 12.591], [3.156, 3.992, 12.599], [4.41, 6.171, 12.578], [5.668, 8.344, 12.581], [6.929, 10.524, 12.586], [0.637, 8.351, 12.573], [4.498, 10.476, 11.863], [5.755, 3.939, 11.865], [7.011, 6.119, 11.866], [0.725, 3.94, 11.864], [1.981, 6.121, 11.867], [3.239, 8.299, 11.867], [0.649, 1.074, 12.566], [1.905, 3.26, 12.579], [3.168, 5.44, 12.572], [4.426, 7.614, 12.568], [5.681, 9.792, 12.588], [6.94, 11.969, 12.576], [3.075, 9.846, 11.86], [4.332, 3.31, 11.855], [5.591, 5.487, 11.859], [6.85, 7.665, 11.86], [0.559, 5.488, 11.857], [1.819, 7.667, 11.86], [7.156, 12.229, 15.448], [9.33, 14.689, 15.428], [8.238, 17.806, 15.328], [11.46, 17.197, 15.308], [10.384, 11.571, 15.633], [13.613, 19.699, 15.556], [12.573, 14.069, 15.4], [6.923, 10.23, 18.531], [9.051, 12.747, 18.669], [7.986, 15.848, 18.57], [11.238, 15.218, 18.607], [10.137, 18.314, 18.538], [13.364, 17.714, 18.603], [12.289, 12.11, 18.639], [7.314, 12.102, 21.525], [9.471, 14.592, 21.525], [8.393, 17.705, 21.525], [11.628, 17.082, 21.525], [10.549, 11.479, 21.525], [13.784, 19.572, 21.525], [12.706, 13.97, 21.525], [6.955, 10.234, 24.284], [9.112, 12.724, 24.284], [8.033, 15.837, 24.284], [11.268, 15.215, 24.284], [10.19, 18.327, 24.284], [13.425, 17.705, 24.284], [12.346, 12.102, 24.284]]}, "structure_relaxed_by_DFT": {"cell_angstrom": [[7.548, 4.358, 0.0], [-0.0, 8.715, 0.0], [0.0, 0.0, 29.784]], "elements": ["C", "C", "C", "C", "C", "C", "C", "C", "C", "C", "C", "C", "C", "C", "C", "C", "C", "C", "C", "C", "C", "C", "C", "C", "C", "C", "C", "C", "C", "C", "C", "C", "C", "C", "C", "C", "C", "C", "C", "C", "C", "C", "C", "C", "C", "C", "C", "C", "C", "C", "C", "C", "C", "C", "C", "C", "C", "C", "C", "C", "C", "C", "C", "C", "C", "C", "C", "C", "C", "C", "C", "C", "C", "C", "C", "C", "C", "C", "C", "C", "C", "C", "C", "C", "C", "C", "C", "C", "C", "C", "C", "C", "C", "C", "C", "C", "Tl", "Tl", "Tl", "Tl", "Tl", "Tl", "Tl", "Tl", "Tl", "Tl", "Tl", "Tl", "Tl", "Tl", "Tl", "Tl", "Tl", "Tl", "Tl", "Tl", "Tl", "Tl", "Tl", "Tl", "Tl", "Tl", "Tl", "Tl"], "positions_angstrom": [[3.088, 9.838, 5.502], [4.346, 3.302, 5.502], [5.604, 5.48, 5.502], [6.862, 7.659, 5.502], [0.572, 5.48, 5.502], [1.83, 7.659, 5.502], [5.7, 9.783, 6.195], [6.958, 11.962, 6.195], [0.668, 1.068, 6.195], [1.926, 3.247, 6.195], [3.184, 5.425, 6.195], [4.442, 7.604, 6.195], [1.863, 9.094, 5.5], [3.121, 2.557, 5.5], [4.379, 4.736, 5.5], [5.637, 6.915, 5.5], [6.895, 9.094, 5.5], [0.605, 6.915, 5.5], [4.274, 9.154, 6.2], [5.532, 11.333, 6.2], [6.79, 4.796, 6.2], [0.5, 2.618, 6.2], [1.758, 4.796, 6.2], [3.016, 6.975, 6.2], [1.195, 0.762, 7.734], [2.453, 2.941, 7.734], [3.711, 5.12, 7.734], [4.969, 7.299, 7.734], [6.227, 9.478, 7.734], [7.485, 11.657, 7.734], [3.811, 9.421, 7.754], [5.069, 11.6, 7.754], [6.327, 5.063, 7.754], [0.037, 2.884, 7.754], [1.295, 5.063, 7.754], [2.553, 7.242, 7.754], [0.0, 0.0, 8.259], [1.258, 2.179, 8.259], [2.516, 4.358, 8.259], [3.774, 6.537, 8.259], [5.032, 8.715, 8.259], [6.29, 10.894, 8.259], [2.516, 8.715, 8.259], [3.774, 2.179, 8.259], [5.032, 4.358, 8.259], [6.29, 6.537, 8.259], [0.0, 4.358, 8.259], [1.258, 6.537, 8.259], [-0.002, 0.001, 9.907], [1.257, 2.18, 9.907], [2.515, 4.359, 9.907], [3.772, 6.538, 9.907], [5.03, 8.717, 9.907], [6.288, 10.895, 9.907], [2.51, 8.719, 9.74], [3.768, 2.183, 9.74], [5.026, 4.361, 9.74], [6.284, 6.54, 9.74], [-0.006, 4.362, 9.741], [1.252, 6.54, 9.74], [2.573, 10.136, 10.318], [3.831, 3.599, 10.317], [5.09, 5.778, 10.316], [6.347, 7.957, 10.316], [0.057, 5.778, 10.316], [1.315, 7.956, 10.316], [4.981, 10.198, 10.341], [6.24, 3.661, 10.342], [7.498, 5.84, 10.341], [1.208, 3.661, 10.341], [2.465, 5.839, 10.34], [3.723, 8.019, 10.34], [1.9, 1.812, 12.589], [3.16, 3.988, 12.593], [4.41, 6.169, 12.571], [5.667, 8.343, 12.573], [6.928, 10.528, 12.579], [0.639, 8.353, 12.572], [4.509, 10.471, 11.854], [5.765, 3.933, 11.857], [7.023, 6.112, 11.858], [0.735, 3.934, 11.859], [1.992, 6.115, 11.858], [3.25, 8.294, 11.856], [0.658, 1.068, 12.58], [1.92, 3.251, 12.585], [3.179, 5.434, 12.579], [4.436, 7.61, 12.579], [5.687, 9.791, 12.6], [6.946, 11.966, 12.592], [3.083, 9.843, 11.849], [4.34, 3.305, 11.846], [5.599, 5.482, 11.849], [6.856, 7.662, 11.85], [0.565, 5.485, 11.85], [1.825, 7.664, 11.85], [7.173, 12.24, 15.53], [9.325, 14.712, 15.521], [8.246, 17.834, 15.397], [11.478, 17.202, 15.418], [10.41, 11.595, 15.425], [13.632, 19.708, 15.465], [12.568, 14.096, 15.404], [6.987, 10.246, 18.416], [9.151, 12.739, 18.475], [8.052, 15.863, 18.46], [11.313, 15.244, 18.474], [10.21, 18.34, 18.372], [13.447, 17.741, 18.497], [12.36, 12.127, 18.392], [7.269, 12.08, 21.278], [9.425, 14.57, 21.278], [8.347, 17.683, 21.278], [11.582, 17.06, 21.278], [10.504, 11.457, 21.278], [13.738, 19.55, 21.278], [12.66, 13.948, 21.278], [6.909, 10.212, 24.036], [9.066, 12.702, 24.036], [7.988, 15.815, 24.036], [11.222, 15.193, 24.036], [10.144, 18.305, 24.036], [13.379, 17.683, 24.036], [12.301, 12.08, 24.036]]}, "notes_on_the_results": {"warnings": ["The film lies on a thinner slab than the surface energy is for, and wasn't tried on a thicker one."]}, "run_times": ["search of a film's placings with PET-MAD (124 atoms): 67 s on 16 vCPUs (Intel Xeon).", "r²SCAN+rVV10 relaxation of a slab, 5 runs (28 to 124 atoms): 49 to 354 s each on 16 vCPUs (AMD EPYC, Intel Xeon).", "r²SCAN+rVV10 levels of a slab (124 atoms): 70 s on 16 vCPUs (AMD EPYC)."]}